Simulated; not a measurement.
{"formula": "Na4Cr3VO8", "space_group": "R-3m", "property": "a calculation that gave no result", "of": {"calculation": "magnetocrystalline anisotropy", "settings": {"functional": "r2SCAN", "self-consistent": false}}, "method": {"name": "magnetocrystalline anisotropy, for the crystal as relaxed in r²SCAN+U (U = 1 eV on Cr and 1 eV on V)", "program": "dft"}, "notes": ["The remaining notes are on the crystal's structure and ground state.", "In our tests on oxides, the gap in r²SCAN with a U missed measured ones by 0.5 eV on average, and was about as often too wide as too narrow.", "r²SCAN+U can choose the wrong magnetic order, or give one to a crystal that really has none."], "caution": "The crystal's structure or ground state is in some doubt; see the notes after the results.", "structure": {"cell": {"a": 5.973, "c": 15.919}, "sites": [["Na", "3a", 0, 0, 0], ["Na", "9e", 0.5, 0, 0], ["Cr", "9d", 0.5, 0, 0.5], ["V", "3b", 0, 0, 0.5], ["O", "6c", 0, 0, 0.2328], ["O", "18h", 0.1654, 0.8346, 0.0999]], "relaxed_in": "r²SCAN+U (U = 1 eV on Cr and 1 eV on V)", "starting_structure": "a calculated one from the Alexandria database"}, "ground_state": {"method": "r²SCAN+U", "program": "dft", "energy_above_hull_meV_per_atom": 5, "magnetic_order": "antiferromagnetic", "kind_of_order_is_decided_in_this_method": false}, "notes_on_the_results": {"notes": ["The anisotropy is not settled, since the spins' response to spin–orbit coupling comes out unstable. An unstable response may be the method's fault, or the calculated collinear order may be no minimum.", "The remaining notes are on the crystal's structure and ground state.", "The magnetic order is undecided, since the lowest states are too close to rank with confidence.", "The magnetic order is in doubt, since the runs that ranked the orders may have filled the orbitals differently.", "In its magnetic order, a distortion strains the crystal by up to 0.3% and shifts atoms by up to 0.01 Å, which is averaged out in the structure that is given."]}, "run_times": {"this_calculation": ["r²SCAN single point with force-theorem magnetic anisotropy, stopped by an error, 3 runs (32 atoms, 36 k-points, spin-polarised): 2.2 to 9.0 min each on 16 vCPUs (Intel Xeon), summing to 17 min."]}}